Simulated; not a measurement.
{"formula": "WSe2", "space_group": "R3m", "property": "Bader charges", "method": {"name": "r²SCAN+rVV10, with Bader's analysis of the density", "program": "our DFT code", "known_error": "In our tests on over 100 crystals, our DFT code's and VASP's mean charges of an element differed by 0.01 e in the median, and by about 0.3 e at most, in perchlorates, where our DFT code's match a calculation with all the electrons."}, "notes": ["A Bader charge is not an oxidation state: in a salt it's usually smaller, and in an alloy it also counts how the atoms share the space.", "Our own script averages the atoms' charges, and gives any maximum of the density on a bond between two like atoms of a non-metal or metalloid to those atoms.", "The values leave out spin–orbit coupling.", "The remaining notes are on the crystal's structure and ground state.", "The gap in r²SCAN+rVV10 is typically 20 to 30% too narrow, by our tests.", "With spin–orbit coupling a gap in r²SCAN+rVV10 is usually too narrow, so it needn't be nearer the real one than the gap without."], "values": {"mean_charges_e": {"W": 1.17, "Se": -0.59}, "mean_basin_volumes_Å3": {"W": 14.2, "Se": 24.0}}, "structure": {"cell": {"a": 3.302, "c": 19.741}, "sites": [["W", "3a", 0, 0, 0], ["Se", "3a", 0, 0, 0.2491], ["Se", "3a", 0, 0, 0.4177]], "relaxed_in": "r²SCAN+rVV10", "starting_structure": "a calculated one from the Alexandria database"}, "ground_state": {"method": "r²SCAN+rVV10", "program": "our DFT code", "energy_above_hull_meV_per_atom": 0, "magnetic_order": "none"}, "run_times": {"this_property": ["Our DFT code, r²SCAN+rVV10 single point with Bader charges (3 atoms, 722 k-points): 14 s on 4 vCPUs (Intel Xeon)."]}}